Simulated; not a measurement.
{"formula": "KAgAlF6", "space_group": "C2", "property": "relaxed structure and formation energy", "method": {"name": "r²SCAN", "program": "dft", "known_error": "On oxides and halides in our tests, it missed measured formation enthalpies by 0.07 eV per atom and volumes by 1% on average. Its competing phases and elements may have used any of our builds. Put on one zero, their energies agreed within 0.13 meV per atom in nine of ten, but about one magnetic run in fifty ended in another state."}, "notes": ["A learned potential took the relaxation's first steps, and DFT finished it. No distortion of lower symmetry was looked for, except any that an order of spins or orbitals brings, so the crystal may be unstable against one.", "The hull is built from a list of measured and predicted phases of these elements, in the same method. Most of those were relaxed by a learned potential and then loosely by DFT, which in a few left the potential's cell as it was.", "In our tests the cohesive energies of 22 transition metals missed by 0.4 eV per atom on average, and a compound carries its elements' errors in proportion.", "A label such as F1 counts that element's sites, in the structure's order.", "The formation energy is relative to bcc K, fcc Ag, fcc Al and F₂ molecules.", "Our list of phases has no other structure of this formula, so none was compared.", "r²SCAN can choose the wrong magnetic order, or give one to a crystal that really has none."], "caution": "Some of these results are doubtful; see the notes after them.", "values": {"formation_energy_eV_per_atom": -2.827, "energy_above_hull_meV_per_atom": 51, "cohesive_energy_eV_per_atom": 4.23, "band_gap_eV": 0.77, "gap_is_direct": false, "least_direct_gap_eV": 0.86, "density_g_per_cm3": 3.38, "volume_Å3_per_atom": 15.73, "magnetic_order": "ferromagnetic", "kind_of_order_is_decided_in_this_method": false, "net_moment_μB_per_formula_unit": 1.0, "dimensions_of_bonding": 3, "is_polar": true, "nearest_neighbours_Å": {"Al–F": 1.76, "Ag–F": 2.13, "K–F": 2.61}, "neighbours": {"K": "6 F (2 at 2.61, 2 at 2.68 and 2 at 2.70 Å) [KF₆ octahedron, angles 82 to 111°]", "Ag": "6 F (2 at 2.13, 2 at 2.14 and 2 at 2.43 Å)", "Al": "6 F (2 at 1.76 and 4 at 1.85 Å) [AlF₆ octahedron, angles 84 to 97°]", "F1": "1 Al at 1.85 Å, 1 Ag at 2.13 Å (Al–F–Ag 102°) and 1 K at 2.68 Å", "F2": "1 Al at 1.76 Å, 1 Ag at 2.43 Å and 1 K at 2.61 Å", "F3": "1 Al at 1.85 Å, 1 Ag at 2.14 Å (Al–F–Ag 106°) and 1 K at 2.70 Å"}, "shortest_distances_of_other_pairs_Å": {"Ag–Al": 3.1}, "lowest_mixture_of_other_formulas": [{"formula": "KAlF4", "space_group": "P2_1/m", "share_of_atoms": 0.667, "formation_energy_eV_per_atom": -3.653, "structure_is_from": "the Materials Project"}, {"formula": "AgF2", "space_group": "Pbca", "share_of_atoms": 0.333, "formation_energy_eV_per_atom": -1.328, "structure_is_from": "the Materials Project"}], "energy_above_that_mixture_meV_per_atom": 51}, "structure": {"cell": {"a": 5.608, "b": 9.224, "c": 5.477, "beta": 91.62}, "sites": [["K", "2a", 0, 0, 0], ["Ag", "2b", 0, 0.6702, 0.5], ["Al", "2b", 0, 0.3336, 0.5], ["F", "4c", 0.1203, 0.4828, 0.6926], ["F", "4c", 0.1273, 0.2065, 0.7056], ["F", "4c", 0.2195, 0.834, 0.6692]], "relaxed_in": "r²SCAN", "before_relaxation": {"source": "a calculated one from the Alexandria database", "space_group": "C2", "cell": {"a": 5.726, "b": 9.397, "c": 5.502, "beta": 91.55}, "sites": [["K", "2a", 0, 0, 0], ["Ag", "2b", 0, 0.6686, 0.5], ["Al", "2b", 0, 0.3316, 0.5], ["F", "4c", 0.1172, 0.4805, 0.6949], ["F", "4c", 0.1261, 0.2066, 0.7079], ["F", "4c", 0.2201, 0.832, 0.6702]]}}, "notes_on_the_results": {"notes": ["The lowest orders that were compared lie within 1 meV per magnetic atom of each other, so in this method the crystal would order only below about 10 K, if at all, unless other pairs of spins couple more strongly.", "Through its 6 F, Ag shares edges with 3 Al. Through its 6 F, Al shares edges with 3 Ag. That count leaves out K.", "The magnetic order is undecided, since the lowest states are too close to rank with confidence.", "The band gap is indirect, from the zone-boundary point k = (0, 0, 0.5) to the zone-boundary point k = (0, 1, 0.5). Both edges of the gap belong to the minority spin. The least direct gap within one spin lies at the zone-boundary point k = (0, 1, 0.5). Here k is in the reciprocal axes of the conventional cell.", "Without a U, the gap in r²SCAN of a compound with moments on an open d shell can be several times too narrow."]}, "run_times": {"relaxation_and_ground_state": ["The learned potential PET-MAD, first guess at the structure, which DFT may not use (9 atoms): 14 s on 4 vCPUs (AMD EPYC).", "r²SCAN single point, 5 runs (9 atoms): from 15 s (128 k-points, spin-polarised, light settings) to 25 s (150 k-points, spin-polarised, light settings) on 4 vCPUs (Intel Xeon), summing to 96 s.", "r²SCAN single point, 8 runs (spin-polarised): from 5 s (18 atoms, 75 k-points, light settings) to 15 s (18 atoms, 64 k-points, light settings) on 16 vCPUs, summing to 78 s.", "r²SCAN relaxation (9 atoms, 128 k-points, spin-polarised, 8 steps): 10 s on 16 vCPUs (AMD EPYC).", "r²SCAN single point with band energies, 2 runs (9 atoms, 288 k-points, spin-polarised): 10 s (bands at 31 k-points) and 13 s (bands at 272 k-points) on 16 vCPUs (AMD EPYC).", "Together these used 37 vCPU-minutes."]}}